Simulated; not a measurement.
{"property": "adsorption energy", "adsorbate": "MoF6", "adsorbate_name": "molybdenum hexafluoride", "adsorbate_formula": "F6Mo", "surface": "bare rutile TiO₂(110)", "series": ["Adsorption of compounds of Mo on bare rutile TiO₂(110), changing the ligands", "Adsorption of MoF6 on the bare (110) faces of rutile oxides, changing the metal", "Adsorption of MoF6 on rutile TiO₂(110), changing how the surface is ended"], "definition": "The energy of the slab with one adsorbate, less those of the relaxed clean slab and the free adsorbate, so that a negative one means binding. It has no zero-point, thermal or spin–orbit term.", "method": "Plane-wave PAW DFT, with a dipole correction and Gaussian smearing of 0.01 eV, extrapolated to none. r²SCAN+rVV10 relaxed the slabs at a cutoff of 570 eV with a shifted 2×2 mesh. rev-vdW-DF2, RPBE-D3 and HSE06-D3 are self-consistent single points on those structures, at 510 eV. D3 is the dftd3 library's, with zero damping for RPBE and Becke–Johnson damping for HSE06. The free adsorbate is in a box, at Γ. The DFT code's cutoffs are the middle of a smooth edge, and its single points have its search for lower electronic states. The slab's runs have no spin, and that with the adsorbate was tested for a magnetic state. This state may have a partly filled band, so it and the clean slab also had single points with a shifted 4×4 mesh. Those move its energy in r²SCAN+rVV10 only by 0.00 eV, and the first mesh's values are kept.", "slab": "The slab was cut from the bulk crystal, with 3 trilayers, of which the lowest is held. Its back has split water, which stands in for the crystal below. Its cell has 78 O, 12 H and 36 Ti, and one adsorbate on one side, which is 0.87 per nm².", "search": "The learned potential PET-MAD with D3 and another learned potential proposed poses from 240 starts and 48 further moves. DFT took a few steps in 11 trials, and went on to relax 5. The search was for the whole molecule, and didn't look for its reactions, whose products may lie much lower. Starts were put in contact, so a barrier may lie between the gas and a structure here.", "known_errors": "Against 25 measured energies of small molecules on bare MgO, TiO₂ and ZnO, r²SCAN+rVV10 passed our check. It missed them by 0.12 eV on average (20% of their mean), always binding too strongly, and changes between like cases by 0.08 eV (23%). The other methods' errors in the energies were 9% in rev-vdW-DF2, 17% in RPBE-D3, 24% in HSE06-D3 and 19% in ωB97M-V. None of those adsorbates had F or Mo, so this case counts as unchecked. In 76 adsorptions of molecules on silicon and, less often, its oxide and nitride, mostly weak ones, the mean differences from our values corrected to CCSD(T) were 8% (0.05 eV) for r²SCAN+rVV10, 10% for rev-vdW-DF2, 12% for ωB97M-V, 15% for RPBE-D3 and 17% for HSE06-D3. In 70 random cases, two searches that were at least as thorough as this one differed by over 0.05 eV in five (by up to 1.2 eV, or about 50%), and in a sixth only one of them found a minimum with the molecule whole. So a lower structure is missed in a few per cent or more. In 25 cases, 1.3 to 2 times the area moved the energy by 0.02 eV on average (1%), and 0.19 at most. In 27 cases on nine crystalline faces, a slab half as thick again moved it by 0.01 eV on average (1%) and 0.08 at most, but on rutile TiO₂(110) the thickness moved it by up to 0.3 eV (12%).", "notes": ["Binding on this face swings with the number of layers. On the bare slab, split water is bound about 0.1 eV (8%) more strongly than the mean for six and seven layers, and NH₃ within 2% of it. The slab's highest filled level lies in its lower half, about 0.3 eV inside the upper half's gap."], "doubts": ["Some of these results are doubtful; see the notes after them."], "adsorption_energy_eV": {"r²SCAN+rVV10": -0.84, "rev-vdW-DF2": -0.58, "RPBE-D3": -0.63, "HSE06-D3": -0.83}, "agreement": "The 4 functionals agree on the sign. They span 0.26 eV, or 31% of r²SCAN+rVV10's value.", "lower_product_from_another_start": {"about": "So in r²SCAN+rVV10 the whole adsorbate is at best metastable. The barrier to this wasn't calculated and may be high, and other products may lie lower.", "binding": "It is split into F4MoO (with O from the slab, bonded to the surface's O and Ti) and 2 × F (bonded to the surface's Ti). Within the adsorbate 2 Mo–F bonds opened. Within the slab 4 Ti–O bonds opened.", "energy_from_the_same_zero_eV": {"r²SCAN+rVV10": -2.45, "rev-vdW-DF2": -1.96, "RPBE-D3": -2.02, "HSE06-D3": -2.66}}, "log10_of_the_desorption_rate_per_s": {"about": "Only an estimate, which takes the binding energy for the barrier. Its prefactor of 1e16 per second is assumed, and could be off by two or three powers of ten. Each 0.1 eV of error in the energy is about another, and r²SCAN+rVV10 mostly binds too strongly, so the true rate is probably higher, and may lie outside the range. A reaction may come first.", "150 °C": {"r²SCAN+rVV10": 6, "range_over_the_functionals": [6, 9]}, "300 °C": {"r²SCAN+rVV10": 9, "range_over_the_functionals": [9, 11]}}, "in_r²SCAN+rVV10": {"geometry": {"about": "A bond here is a distance within 0.4 Å of the sum of two covalent radii, or 0.3 Å with H.", "binding": "2 of its F are each bonded to 1 Ti of the surface.", "bonds_to_the_surface": {"adsorbate F (which had bonds to 1 Mo) to surface Ti (which had bonds to 5 O)": {"ang": [2.36, 2.36], "bond_index_ICOBI": [0.11, 0.11]}}, "height_of_its_lowest_F_over_the_outermost_O_ang": 0.95, "its_most_changed_bonds_free_and_adsorbed_ang": {"Mo–F": [[1.829, 1.871], [1.829, 1.871], [1.829, 1.814], [1.829, 1.814]]}, "largest_move_in_the_slab_but_for_H_ang": {"O": 0.07}, "shortest_distance_to_its_periodic_images_ang": 8.96}, "parts_of_the_energy_eV": {"straining_the_slab": 0.06, "straining_the_adsorbate": 0.07, "joining_the_two_in_those_shapes": -0.97}, "rVV10's_term_within_the_whole_eV": -0.37, "bader_charges_e": {"net_on_the_adsorbate's_atoms": -0.04, "at_its_closest_bonds_before_and_after": {"adsorbate F (which had bonds to 1 Mo)": [-0.54, -0.61], "surface Ti (which had bonds to 5 O)": [2.33, 2.35]}}, "dipole_of_the_free_adsorbate_debye": 0.0, "shift_of_the_vacuum_level_on_adsorption_eV": -0.65, "structure": {"about": "In Å, from the slab's nearest atom, with z along the outward normal.", "cell_ang": [[10.972, 0.0, 0.0], [3.312, 10.46, 0.0], [0.0, 0.0, 31.0]], "adsorbate": ["Mo 1.20 0.87 3.71", "F 2.27 -0.59 3.67", "F 0.12 2.33 3.67", "F 0.13 0.09 4.96", "F 0.15 0.10 2.35", "F 2.25 1.65 4.96", "F 2.24 1.63 2.36"], "nearest_atoms_of_the_slab": ["Ti 0.00 0.00 0.00", "Ti 2.39 1.75 0.00", "O 1.92 -0.12 0.23", "O 0.47 1.87 0.23", "O -0.48 -1.87 0.27", "O -1.92 0.11 0.28", "O 4.31 1.64 0.27", "O 2.86 3.61 0.28", "O 1.90 -2.59 1.41", "O 4.28 -0.85 1.41", "O -1.90 2.60 1.41", "O 0.48 4.34 1.41", "Ti -0.73 3.49 0.33", "Ti 3.11 -1.75 0.33"]}}, "orbital_levels_from_the_vacuum_eV": {"about": "A thin slab's edges differ from a thick crystal's, and may be those of either face. An empty level within 1.2 eV of the vacuum is left out.", "r²SCAN+rVV10": {"clean_slab_over_the_whole_zone": {"highest_filled": -7.53, "lowest_empty": -5.3}, "free_adsorbate": {"highest_filled": -11.13, "lowest_empty": -6.26}, "clean_slab_on_the_mesh": {"highest_filled": -7.59, "lowest_empty": -5.22}, "with_the_adsorbate_on_the_mesh": {"highest_filled": -6.94, "lowest_empty": -6.81, "shares_of_those_on_the_adsorbate": [0.0, 0.98]}}, "HSE06": {"clean_slab_over_the_whole_zone": {"highest_filled": -8.26, "lowest_empty": -4.88}, "free_adsorbate": {"highest_filled": -12.32, "lowest_empty": -6.09}, "clean_slab_on_the_mesh": {"highest_filled": -8.33, "lowest_empty": -4.82}, "with_the_adsorbate_on_the_mesh": {"highest_filled": -7.61, "lowest_empty": -6.68, "shares_of_those_on_the_adsorbate": [0.0, 0.99]}}}, "notes_on_the_results": {"doubts": ["With the adsorbate the slab has little or no gap in r²SCAN+rVV10, so the energy may depend more than usual on the cell, the mesh and the functional."]}, "runs_below": "They are those on the slab with its adsorbate, and any that ran out of memory. The references' had like inputs, and are left out with their warnings. The first steps were stopped after six on purpose, which the DFT code can call a failure.", "run_times": ["relaxations with a learned potential, and not DFT (133 atoms): 31 s on one shared H100.", "search for poses with the learned potential PET-MAD-S 1.6.0 and D3 (133 atoms): 915 s on 16 vCPUs (Intel Xeon).", "r²SCAN+rVV10 first steps from several poses in the DFT code, 4 runs (133 atoms): 208 to 1,204 s each on 8 vCPUs (AMD EPYC, Intel Xeon).", "r²SCAN+rVV10 relaxation, 4 runs (133 atoms): 161 to 835 s each on 8 vCPUs (AMD EPYC, Intel Xeon).", "r²SCAN+rVV10 single point, 3 runs (133 atoms): 600 to 882 s each on 16 vCPUs (AMD EPYC, Intel Xeon).", "rev-vdW-DF2 and RPBE single points, 2 runs (133 atoms): 148 to 184 s each on 8 vCPUs (AMD EPYC, Intel Xeon).", "HSE06 single point, 2 runs (133 atoms): 1,047 to 1,205 s each on 16 vCPUs (AMD EPYC, Intel Xeon).", "run in the DFT code that needed more memory: 3,693 s on 16 vCPUs (Intel Xeon).", "ωB97M-V single point (133 atoms): 2,448 s on 32 vCPUs (AMD EPYC)."]}